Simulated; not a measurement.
{"formula": "TiCoAs", "space_group": "F-43m", "property": "phonon spectrum", "method": {"name": "harmonic phonons by finite displacements in r²SCAN", "program": "The DFT code for the forces and phonopy 4.13 for the interpolation, with our own scripts for the force constants and sums", "known_error": "In our tests of r²SCAN on insulators without moments, the highest optical frequency at Γ, without any longitudinal shift, was typically 1.3% from the measured one (91 crystals) and the entropy at 298 K 1.2% (62), with nine in ten within about 6 and 4%, but one soft polar mode was 30% too low."}, "notes": ["The force constants are from frozen waves at 8 distinct wavevectors, on a superlattice that is at least 15 Å across.", "The LO–TO splitting is from Born charges and ε∞ found by perturbation theory with r²SCAN.", "The optical frequencies at Γ are without the shift of the longitudinal modes.", "The sums over the modes are given whether or not the crystal survives to each temperature, and leave out anharmonicity and thermal expansion.", "An instability between the calculated wavevectors could be missed, as could a weak one to a uniform strain.", "The Debye temperature is that of a Debye spectrum with the same mean frequency, and can lie far from the usual one, which rests on the sound waves.", "The dispersion's lines are in the reciprocal axes of the conventional cell, and run from Γ up to the wave that doubles the primitive cell. A point with * is interpolated, which is least sure for the lowest branches, and can make a real mode imaginary. At ζ = 0 the longitudinal modes have their shift for that direction.", "The remaining notes are on the crystal's structure and ground state.", "The gap in r²SCAN is typically 20 to 30% too narrow, by our tests."], "structure": {"cell": {"a": 5.566}, "sites": [["Ti", "4a", 0, 0, 0], ["Co", "4c", 0.25, 0.25, 0.25], ["As", "4b", 0.5, 0.5, 0.5]], "relaxed_in": "r²SCAN", "starting_structure": "a calculated one from the Open Quantum Materials Database"}, "values": {"has_imaginary_modes": false, "highest_frequency_cm-1": 361, "optical_frequencies_at_gamma_cm-1": [255, 255, 255, 289, 289, 289], "highest_longitudinal_frequency_at_gamma_cm-1": 361, "frequencies_at_zone_boundary_cm-1": {"L": [154, 154, 229, 231, 231, 269, 279, 279, 316], "X": [164, 166, 166, 223, 223, 293, 300, 300, 319]}, "dispersion_cm-1": {"(ζ, 0, 0)": {"ζ = 0": [0, 0, 0, 255, 255, 258, 289, 289, 361], "ζ = 1/4*": [56, 56, 98, 248, 255, 255, 291, 291, 359], "ζ = 1/2": [106, 106, 183, 220, 250, 250, 293, 293, 351], "ζ = 3/4*": [146, 146, 180, 236, 236, 256, 297, 297, 337], "ζ = 1": [164, 166, 166, 223, 223, 293, 300, 300, 319]}, "(ζ, ζ, 0)": {"ζ = 0": [0, 0, 0, 255, 255, 258, 289, 289, 361], "ζ = 1/4*": [78, 79, 134, 248, 249, 259, 285, 292, 354], "ζ = 1/2": [145, 149, 207, 226, 235, 263, 281, 292, 331], "ζ = 3/4*": [164, 176, 187, 215, 236, 274, 290, 297, 321], "ζ = 1": [164, 166, 166, 223, 223, 293, 300, 300, 319]}, "(ζ, ζ, ζ)": {"ζ = 0": [0, 0, 0, 255, 255, 258, 289, 289, 361], "ζ = 1/8*": [48, 48, 86, 254, 254, 258, 288, 288, 359], "ζ = 1/4": [95, 95, 160, 249, 249, 256, 285, 285, 350], "ζ = 3/8*": [135, 135, 213, 239, 239, 257, 280, 280, 333], "ζ = 1/2": [154, 154, 229, 231, 231, 269, 279, 279, 316]}}, "density_of_states": {"bin_width_cm-1": 20, "percent_of_modes": [0, 0, 0, 1, 1, 2, 3, 6, 11, 6, 4, 14, 11, 8, 20, 2, 8, 3, 0]}, "mean_frequency_cm-1": 235, "mean_frequency_by_element_cm-1": {"Ti": 259, "Co": 239, "As": 207}, "debye_temperature_of_the_mean_frequency_K": 451, "widest_gap_cm-1": 13, "branch_groups": [{"branches": 8, "range_cm-1": [0, 303], "kinetic_energy_percent": {"As": 36, "Co": 34, "Ti": 30}}, {"branches": 1, "range_cm-1": [316, 361], "kinetic_energy_percent": {"Ti": 57, "Co": 28, "As": 15}}], "zero_point_energy_meV_per_atom": 43.7, "vibrational_free_energy_meV_per_atom": {"50 K": 44, "100 K": 42, "200 K": 31, "298 K": 10, "600 K": -94, "1000 K": -291}, "vibrational_entropy_J_per_K_mol_atoms": {"50 K": 0.8, "100 K": 5.1, "200 K": 15.9, "298 K": 24.3, "600 K": 40.8, "1000 K": 53.3}, "isochoric_heat_capacity_J_per_K_mol_atoms": {"50 K": 2.6, "100 K": 10.8, "200 K": 19.6, "298 K": 22.3, "600 K": 24.2, "1000 K": 24.7}, "isochoric_specific_heat_at_298_K_J_per_g_K": 0.368, "mean_on_site_force_constant_N_per_m": {"Ti": 200, "Co": 211, "As": 206}, "rms_displacement_along_one_axis_at_298_K_Å": {"Ti": 0.06, "Co": 0.059, "As": 0.059}, "rms_displacement_along_one_axis_at_0_K_Å": {"Ti": 0.039, "Co": 0.037, "As": 0.035}}, "ground_state": {"method": "r²SCAN", "program": "dft", "energy_above_hull_meV_per_atom": 0, "magnetic_order": "none"}, "notes_on_the_results": {"notes": ["The zone's boundary is listed only where a wave doubles the cell. The softest mode there has 46% of its kinetic energy on Co, 42% on As and 12% on Ti, and moves the atoms mostly across the wavevector. Co moves furthest."]}, "run_times": {"this_property": ["r²SCAN single point, 24 runs: from 7 s (3 atoms, 8×8×8 k-mesh) to 69 s (12 atoms, 128 k-points) on 4 vCPUs (AMD EPYC), summing to 17 min.", "r²SCAN DFPT permittivity and Born charges with their ground state (3 atoms, 7×7×7 k-mesh, further k-points of its own for the field's response): 10 s on 4 vCPUs (AMD EPYC).", "phonopy, phonon spectrum and thermal properties from given force constants (3 atoms): 2 s on 4 vCPUs (Intel Xeon).", "phonopy, phonon density of states from given force constants (3 atoms): 2 s on 4 vCPUs (Intel Xeon).", "phonopy, phonon dispersion from given force constants (3 atoms): 1 s on 4 vCPUs (Intel Xeon).", "Together these used 70 vCPU-minutes."]}}